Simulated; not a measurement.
{"formula": "C15H13ClI2N2O3", "space_group": "P-1", "property": "electric field gradients and quadrupole couplings", "method": {"name": "r²SCAN+rVV10", "program": "dft", "known_error": "In our tests on 74 crystals, 83 quadrupole couplings of various elements lay typically 10% from the measured ones, and within 25% four times in five, though small ones can be far off."}, "notes": ["The gradients are for atoms at rest. Vzz is the tensor's principal value of largest size. A coupling is the size of eQVzz/h, for the isotope's tabulated quadrupole moment Q (Stone, IAEA, INDC(NDS)-0833, 2021). A site's number counts its element's sites in the structure's order.", "Spin–orbit coupling is left out, which can move the gradients at and beside I. In our tests it moved some heavy elements' by next to nothing, and Bi's in Bi₂Se₃ by over half.", "Our tests had no ²H, and no ¹⁴N in a molecule. Where water or a CH₃, NH₃ or NH₄ group turns, a measured coupling is an average, and can be far smaller.", "The remaining notes are on the crystal's structure and ground state.", "In a crystal of molecules, the gap in r²SCAN+rVV10 was typically 35 to 45% narrower than by G₀W₀ in our tests."], "caution": "Some of these results are doubtful; see the notes after them.", "structure": {"cell": {"a": 9.247, "b": 8.929, "c": 11.423, "alpha": 96.58, "beta": 112.99, "gamma": 100.45}, "sites": [["C", "2i", 0.0351, 0.0652, 0.2122], ["C", "2i", 0.0617, 0.5766, 0.2333], ["C", "2i", 0.0514, 0.1572, 0.1262], ["C", "2i", 0.087, 0.3874, 0.416], ["C", "2i", 0.0685, 0.6021, 0.671], ["C", "2i", 0.0758, 0.5042, 0.7591], ["C", "2i", 0.1033, 0.2909, 0.5114], ["C", "2i", 0.1713, 0.9535, 0.4093], ["C", "2i", 0.1749, 0.0438, 0.3092], ["C", "2i", 0.2129, 0.5634, 0.3185], ["C", "2i", 0.2264, 0.4719, 0.4101], ["C", "2i", 0.2025, 0.227, 0.1333], ["C", "2i", 0.3279, 0.113, 0.3173], ["C", "2i", 0.3408, 0.2036, 0.2293], ["C", "2i", 0.397, 0.045, 0.8496], ["H", "2i", 0.0515, 0.6493, 0.1622], ["H", "2i", 0.085, 0.985, 0.7959], ["H", "2i", 0.087, 0.111, 0.665], ["H", "2i", 0.2243, 0.2885, 0.5799], ["H", "2i", 0.1724, 0.7398, 0.5981], ["H", "2i", 0.2116, 0.2999, 0.0657], ["H", "2i", 0.3062, 0.0137, 0.6573], ["H", "2i", 0.3437, 0.4621, 0.4777], ["H", "2i", 0.3534, 0.9249, 0.8552], ["H", "2i", 0.3903, 0.1243, 0.9265], ["H", "2i", 0.4344, 0.0947, 0.3933], ["H", "2i", 0.4593, 0.2585, 0.2358], ["H", "2i", 0.4765, 0.9352, 0.1363], ["O", "2i", 0.2053, 0.6803, 0.6704], ["O", "2i", 0.2983, 0.0788, 0.7286], ["O", "2i", 0.2967, 0.9465, 0.4996], ["N", "2i", 0.0229, 0.8767, 0.3992], ["N", "2i", 0.0274, 0.788, 0.4876], ["I", "2i", 0.3022, 0.4739, 0.8777], ["I", "2i", 0.4183, 0.6823, 0.301], ["Cl", "2i", 0.1218, 0.8125, 0.9926]], "relaxed_in": "r²SCAN+rVV10", "starting_structure": "a measured one from the Crystallography Open Database"}, "values": {"sites": {"C1": {"Vzz_1e21_V_per_m2": 2.5, "asymmetry": 0.12}, "C2": {"Vzz_1e21_V_per_m2": 2.52, "asymmetry": 0.26}, "C3": {"Vzz_1e21_V_per_m2": -3.49, "asymmetry": 0.66}, "C4": {"Vzz_1e21_V_per_m2": 1.4, "asymmetry": 0.66}, "C5": {"Vzz_1e21_V_per_m2": -2.7, "asymmetry": 0.17}, "C6": {"Vzz_1e21_V_per_m2": 2.59, "asymmetry": 0.94}, "C7": {"Vzz_1e21_V_per_m2": 2.59, "asymmetry": 0.49}, "C8": {"Vzz_1e21_V_per_m2": 3.19, "asymmetry": 0.74}, "C9": {"Vzz_1e21_V_per_m2": 2.05, "asymmetry": 0.75}, "C10": {"Vzz_1e21_V_per_m2": -2.59, "asymmetry": 0.63}, "C11": {"Vzz_1e21_V_per_m2": 2.59, "asymmetry": 0.13}, "C12": {"Vzz_1e21_V_per_m2": 2.96, "asymmetry": 0.25}, "C13": {"Vzz_1e21_V_per_m2": 3.55, "asymmetry": 0.23}, "C14": {"Vzz_1e21_V_per_m2": 3.15, "asymmetry": 0.09}, "C15": {"Vzz_1e21_V_per_m2": 4.26, "asymmetry": 0.02}, "H1": {"Vzz_1e21_V_per_m2": 2.82, "asymmetry": 0.08, "isotope": "2H", "quadrupole_coupling_size_MHz": 0.195, "highest_NQR_line_MHz": 0.15}, "H2": {"Vzz_1e21_V_per_m2": 2.84, "asymmetry": 0.1, "isotope": "2H", "quadrupole_coupling_size_MHz": 0.196, "highest_NQR_line_MHz": 0.152}, "H3": {"Vzz_1e21_V_per_m2": 2.81, "asymmetry": 0.24, "isotope": "2H", "quadrupole_coupling_size_MHz": 0.194, "highest_NQR_line_MHz": 0.157}, "H4": {"Vzz_1e21_V_per_m2": 2.65, "asymmetry": 0.08, "isotope": "2H", "quadrupole_coupling_size_MHz": 0.183, "highest_NQR_line_MHz": 0.141}, "H5": {"Vzz_1e21_V_per_m2": 2.32, "asymmetry": 0.22, "isotope": "2H", "quadrupole_coupling_size_MHz": 0.161, "highest_NQR_line_MHz": 0.129}, "H6": {"Vzz_1e21_V_per_m2": 2.83, "asymmetry": 0.06, "isotope": "2H", "quadrupole_coupling_size_MHz": 0.195, "highest_NQR_line_MHz": 0.15}, "H7": {"Vzz_1e21_V_per_m2": 3.43, "asymmetry": 0.16, "isotope": "2H", "quadrupole_coupling_size_MHz": 0.237, "highest_NQR_line_MHz": 0.187}, "H8": {"Vzz_1e21_V_per_m2": 2.84, "asymmetry": 0.09, "isotope": "2H", "quadrupole_coupling_size_MHz": 0.196, "highest_NQR_line_MHz": 0.151}, "H9": {"Vzz_1e21_V_per_m2": 2.66, "asymmetry": 0.08, "isotope": "2H", "quadrupole_coupling_size_MHz": 0.184, "highest_NQR_line_MHz": 0.142}, "H10": {"Vzz_1e21_V_per_m2": 2.75, "asymmetry": 0.09, "isotope": "2H", "quadrupole_coupling_size_MHz": 0.19, "highest_NQR_line_MHz": 0.147}, "H11": {"Vzz_1e21_V_per_m2": 2.75, "asymmetry": 0.04, "isotope": "2H", "quadrupole_coupling_size_MHz": 0.19, "highest_NQR_line_MHz": 0.145}, "H12": {"Vzz_1e21_V_per_m2": 2.8, "asymmetry": 0.06, "isotope": "2H", "quadrupole_coupling_size_MHz": 0.194, "highest_NQR_line_MHz": 0.148}, "H13": {"Vzz_1e21_V_per_m2": 2.69, "asymmetry": 0.09, "isotope": "2H", "quadrupole_coupling_size_MHz": 0.186, "highest_NQR_line_MHz": 0.144}, "O1": {"Vzz_1e21_V_per_m2": 13.7, "asymmetry": 0.41, "isotope": "17O", "quadrupole_coupling_size_MHz": 8.49, "highest_NQR_line_MHz": 2.47}, "O2": {"Vzz_1e21_V_per_m2": -16.1, "asymmetry": 0.93, "isotope": "17O", "quadrupole_coupling_size_MHz": 9.98, "highest_NQR_line_MHz": 2.67}, "O3": {"Vzz_1e21_V_per_m2": -15.3, "asymmetry": 0.26, "isotope": "17O", "quadrupole_coupling_size_MHz": 9.44, "highest_NQR_line_MHz": 2.8}, "N1": {"Vzz_1e21_V_per_m2": -8.48, "asymmetry": 0.74, "isotope": "14N", "quadrupole_coupling_size_MHz": 4.19, "highest_NQR_line_MHz": 3.91}, "N2": {"Vzz_1e21_V_per_m2": -9.75, "asymmetry": 0.49, "isotope": "14N", "quadrupole_coupling_size_MHz": 4.82, "highest_NQR_line_MHz": 4.21}, "I1": {"Vzz_1e21_V_per_m2": 110, "asymmetry": 0.09, "isotope": "127I", "quadrupole_coupling_size_MHz": 1823, "highest_NQR_line_MHz": 546}, "I2": {"Vzz_1e21_V_per_m2": 111, "asymmetry": 0.01, "isotope": "127I", "quadrupole_coupling_size_MHz": 1851, "highest_NQR_line_MHz": 555}, "Cl": {"Vzz_1e21_V_per_m2": 35.3, "asymmetry": 0.07, "Vzz_axis": "towards a neighbouring C", "isotope": "35Cl", "quadrupole_coupling_size_MHz": 69.7, "highest_NQR_line_MHz": 34.9}}}, "ground_state": {"method": "r²SCAN+rVV10", "program": "dft", "energy_above_hull_meV_per_atom": 311, "magnetic_order": "none"}, "notes_on_the_results": {"notes": ["By Löwdin's projections, Cl's p orbital along the axis of Vzz holds 1.27 electrons, and the two across it 1.94 each on average. These counts move charge from anions to cations, so they compare only between sites with like neighbours, and to about 0.03 electron. In our tests such counts followed large changes of a gradient, but not always those of about 10%.", "Where the asymmetry is near 1, Vzz's sign and axis say little.", "The remaining notes are on the crystal's structure and ground state.", "Its volume ends 7% smaller than in the measured structure from which it began. The calculation leaves out thermal and zero-point expansion."]}, "run_times": {"this_property": ["r²SCAN+rVV10 single point with electric field gradients (72 atoms, 48 k-points): 49 s on 16 vCPUs (Intel Xeon).", "r²SCAN+rVV10 single point (72 atoms, 48 k-points): 93 s on 16 vCPUs (Intel Xeon).", "Together these used 38 vCPU-minutes."]}}